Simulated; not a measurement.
{"formula": "Ba2FeScO5", "space_group": "Cmc2_1", "property": "magnetic ordering temperature, exchange couplings and magnons", "method": {"name": "r²SCAN linear response, with a classical Monte Carlo", "program": "The DFT code and UppASD 6.0.2"}, "notes": ["The spins are turned slightly, with all the electrons free to relax, and the energy is mapped on E = −Σ J e·e over pairs of unit vectors, so a positive J favours parallel spins.", "The response leaves out the U with which the crystal was relaxed.", "The Curie–Weiss temperature is much rougher than an ordering temperature, and can have the wrong sign where couplings compete.", "A coupling's neighbours are the number of such pairs that an atom of its first site has, on average.", "With the same couplings, quantum spins S would have mean-field and Curie–Weiss temperatures (S + 1)/S times as large as these classical ones.", "An element's sites are numbered as they come in the structure.", "The remaining notes are on the crystal's structure and ground state.", "In our tests on oxides, the gap in r²SCAN with a U missed measured ones by 0.5 eV on average, and was about as often too wide as too narrow.", "r²SCAN+U can choose the wrong magnetic order, or give one to a crystal that really has none."], "caution": "Some of these results are doubtful; see the notes after them.", "values": {"neel_temperature_K": null, "mean_field_temperature_K": 522, "curie_weiss_temperature_K": -510, "model_keeps_the_order": true, "magnon_bandwidth_meV": 56, "fastest_magnon_speed_km_per_s": 29, "mean_spins_with_what_they_induce_μB": {"Fe": 4.86}, "chief_couplings": [{"pair": "Fe–Fe", "distance_Å": 3.41, "neighbours": 2, "spins": "opposed", "J_meV": -65.7}, {"pair": "Fe–Fe", "distance_Å": 5.74, "neighbours": 2, "spins": "parallel", "J_meV": 0.37}, {"pair": "Fe–Fe", "distance_Å": 6.68, "neighbours": 4, "spins": "opposed", "J_meV": -0.45}, {"pair": "Fe–Fe", "distance_Å": 7.72, "neighbours": 4, "spins": "half opposed", "J_meV": -0.15}]}, "structure": {"cell": {"a": 3.41, "b": 15.063, "c": 10.942}, "sites": [["Ba", "4a", 0, 0.1125, 0], ["Ba", "4a", 0, 0.1338, 0.3665], ["Fe", "4a", 0, 0.4422, 0.2329], ["Sc", "4a", 0, 0.2118, 0.6563], ["O", "4a", 0, 0.0541, 0.6538], ["O", "4a", 0, 0.2891, 0.0378], ["O", "4a", 0, 0.3198, 0.2857], ["O", "4a", 0, 0.3406, 0.6777], ["O", "4a", 0, 0.499, 0.3814]], "relaxed_in": "r²SCAN+U (U = 2.5 eV on Fe)", "starting_structure": "a calculated one from the Alexandria database"}, "ground_state": {"method": "r²SCAN+U", "program": "dft", "energy_above_hull_meV_per_atom": 93, "magnetic_order": "antiferromagnetic"}, "notes_on_the_results": {"notes": ["In this calculation it is an insulator. The moments on O3 (0.23 μB) and O5 (0.29 μB) count as induced, and not as spins. Induced moments are by Hirshfeld's partitioning.", "All of one atom's couplings add up to: Fe +135 meV. In such a sum each counts as positive where it favours this order. The model fades them out between 7 and 14 Å, and each sum is of the faded ones, though the chief couplings are given whole. In the model, parallel spins lie 133 meV per spin above this order, with the structure held.", "This order isn't quite stable in the model, but cooling it in UppASD finds nothing that is lower by a thousandth of its energy.", "In a classical Monte Carlo (UppASD) it orders at 70 K, against 522 K in mean field. Its couplings of over a twentieth of the strongest join the spins only into chains. The Monte Carlo's figure then rests on what little holds the order together, and on the shape of the sample that was simulated, so it isn't given as a value. Whether and where the real crystal orders would also depend on quantum fluctuations and on the anisotropy, which is left out.", "The magnons are from linear spin-wave theory without anisotropy. The long waves' speed in the slowest direction couldn't be settled.", "The response is on a k-mesh of 40 points, with a smearing of 0.05 eV.", "For Cr, Mn, Fe and Ni, r²SCAN's couplings are usually too strong (judging by Alaei et al., arXiv:2504.15764). Classical spins order too low, which partly hides that in the temperature.", "The remaining notes are on the crystal's structure and ground state.", "The crystal lies 93 meV per atom above another structure of this formula, one built by analogy with a form of Ba₂YFeO₅, in space group P2_1/m."]}, "run_times": {"this_property": ["r²SCAN single point (36 atoms, 36 k-points, spin-polarised, light settings): 25 s on 16 vCPUs (AMD EPYC).", "r²SCAN single point with exchange couplings (36 atoms, 40 k-points, spin-polarised): 12 min on 16 vCPUs (Intel Xeon).", "UppASD, classical Heisenberg Monte Carlo temperature scan with the model's ground state and spin waves (4 spins and 152 couplings per cell, supercells of some thousands of spins): 84 s on 2 vCPUs (AMD EPYC).", "Together these used 3.3 vCPU-hours."]}}